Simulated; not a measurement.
{"formula": "SrSO4", "space_group": "Pnma", "property": "dielectric response", "method": {"name": "r²SCAN perturbation theory, at 0 K", "program": "dft", "known_error": "In our tests against measurements, in r²SCAN, electronic permittivities of main-group and closed-shell compounds were typically 4% too high (65 crystals)."}, "notes": ["The indices and the reflectance, at normal incidence, hold well below the gap and above the vibrations, and the polarisability is by Clausius and Mossotti's relation. A single permittivity is a mean over directions, and the single index and the reflectance follow from the mean electronic permittivity. The principal indices are listed lowest first, and the birefringence is their spread.", "Tensors have x along a and y in the plane of a and b, and a Born tensor is that of the atom at its site's listed position, with a row for each direction of the field. An element's sites are numbered in the structure's order.", "The listed frequencies are harmonic, at Γ and transverse, with each degenerate set given once, and a negative one is imaginary. Stability away from Γ wasn't calculated.", "The remaining notes are on the crystal's structure and ground state.", "The gap in r²SCAN is typically 20 to 30% too narrow, by our tests."], "caution": "Some of these results are doubtful; see the notes after them.", "values": {"static_permittivity": null, "electronic_permittivity": 2.68, "ionic_permittivity": null, "refractive_index": 1.64, "principal_refractive_indices": [1.633, 1.634, 1.645], "birefringence": 0.011, "reflectance_below_the_gap": 0.058, "electronic_polarisability_Å3_per_formula_unit": 6.6, "static_permittivity_tensor": null, "electronic_permittivity_tensor": [[2.71, 0, 0], [0, 2.67, 0], [0, 0, 2.67]], "born_charges_e": [{"site": "Sr", "mean": 2.62, "tensor": [[2.71, 0, -0.26], [0, 2.54, 0], [-0.22, 0, 2.63]]}, {"site": "S", "mean": 3.48, "tensor": [[3.47, 0, 0.16], [0, 3.55, 0], [0, 0, 3.41]]}, {"site": "O1", "mean": -1.49, "tensor": [[-1.58, 0, 0.5], [0, -1.17, 0], [0.57, 0, -1.72]]}, {"site": "O2", "mean": -1.49, "tensor": [[-2.11, 0, 0.61], [0, -1.04, 0], [0.6, 0, -1.31]]}, {"site": "O3", "mean": -1.56, "tensor": [[-1.24, 0.02, -0.08], [0.02, -1.94, 0.5], [-0.02, 0.48, -1.51]]}], "infrared_active_frequencies_cm-1": [42, 98, 120, 126, 139, 147, 150, 176, 195, 215, 216, 451, 460, 469, 594, 601, 605, 629, 649, 986, 990, 1062, 1107, 1129, 1179, 1244], "permittivity_that_each_adds": null, "other_optical_frequencies_cm-1": [-11, 53, 66, 79, 87, 98, 104, 121, 125, 128, 140, 145, 154, 155, 173, 176, 182, 183, 186, 195, 198, 201, 442, 444, 451, 455, 472, 590, 609, 612, 614, 619, 632, 649, 991, 996, 1063, 1087, 1089, 1108, 1156, 1160, 1190], "highest_polar_longitudinal_frequency_cm-1": 1263}, "measured": ["The measured refractive index is 1.624, for visible light polarised along b (assessed by Fleischer et al., U.S. Geological Survey Bulletin 1627, 1984). In this crystal's measurements the axes have been renamed where needed, so that a, b and c should be those of about 8.36, 5.35 and 6.87 Å. The papers and the calculated cell may name them otherwise.", "An index that is measured with visible or near-infrared light lies above its long-wavelength limit, and the more so the nearer the light is to the gap.", "Measured: highest zone-centre phonon 1190 cm⁻¹ (295 K, Raman spectroscopy).", "Measured: refractive index 1.63 (celestite, at 589 nm).", "Measured: refractive index 1.622 (celestine).", "Measured: size of the birefringence 0.009 (celestine, at 589 nm, gamma minus alpha)."], "structure": {"cell": {"a": 8.361, "b": 5.353, "c": 6.883}, "sites": [["Sr", "4c", 0.1838, 0.25, 0.1572], ["S", "4c", 0.0629, 0.25, 0.6842], ["O", "4c", 0.1952, 0.25, 0.542], ["O", "4c", 0.4057, 0.25, 0.9095], ["O", "8d", 0.0781, 0.0249, 0.8104]], "relaxed_in": "r²SCAN", "starting_structure": "a measured one from the Crystallography Open Database"}, "ground_state": {"method": "r²SCAN", "program": "dft", "energy_above_hull_meV_per_atom": 0, "magnetic_order": "none"}, "notes_on_the_results": {"notes": ["The static permittivity is too unsure to count as a result. It rests on a polar vibration so soft, at 42 cm⁻¹, that a small error in the forces would change it by more than a fifth. As calculated, the static permittivity would be 7.98 along a, 37.9 along b and 8.91 along c, with a mean of 18.3.", "The lowest optical vibration's kinetic energy is 62% Sr and 38% O, and the highest one's 56% O and 44% S.", "By site, the lowest vibration's kinetic energy is 62% Sr, 18% O2 and 15% O3.", "The lowest vibration at Γ, at 11i cm⁻¹, is too near zero to tell whether the crystal would distort.", "The structure's symmetry forbids piezoelectricity."]}, "run_times": {"this_property": ["r²SCAN DFPT Γ-point phonons, permittivity and Born charges with their ground state (24 atoms, 36 k-points, further k-points of its own for the field's response): 47 s on 16 vCPUs (AMD EPYC)."]}}